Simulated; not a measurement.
{"formula": "Ca3InAs2N", "space_group": "Immm", "property": "relaxed structure and formation energy", "method": {"name": "r²SCAN", "program": "dft", "known_error": "On compounds other than oxides and halides in our tests, it missed measured formation enthalpies by 0.06 eV per atom and volumes by 1.6% on average. Its competing phases and elements may have used any of our builds. Put on one zero, their energies agreed within 0.13 meV per atom in nine of ten, but about one magnetic run in fifty ended in another state."}, "notes": ["A learned potential took the relaxation's first steps, and DFT finished it. No distortion of lower symmetry was looked for, except any that an order of spins or orbitals brings, so the crystal may be unstable against one.", "The hull is built from a list of measured and predicted phases of these elements, in the same method. Most of those were relaxed by a learned potential and then loosely by DFT, which in a few left the potential's cell as it was.", "A label such as Ca1 counts that element's sites, in the structure's order.", "Our list of phases has no other structure of this formula, so none was compared."], "caution": "Some of these results are doubtful; see the notes after them.", "values": {"formation_energy_eV_per_atom": -1.051, "energy_above_hull_meV_per_atom": 43, "cohesive_energy_eV_per_atom": 3.79, "band_gap_eV": 0.0, "states_at_fermi_level_per_eV_per_atom": 0.005, "unenhanced_sommerfeld_coefficient_mJ_per_K2_per_mol_of_atoms": 0.012, "density_g_per_cm3": 4.3, "volume_Å3_per_atom": 22.03, "magnetic_order": "none", "dimensions_of_bonding": 3, "is_polar": false, "nearest_neighbours_Å": {"In–N": 2.21, "Ca–N": 2.3, "Ca–As": 3.0}, "neighbours": {"Ca1": "2 N at 2.30 Å (180° apart) and 4 As at 3.04 Å [CaN₂As₄ octahedron, angles 87 to 93°]", "Ca2": "1 N at 2.51 Å and 5 As (1 at 3.00 and 4 at 3.22 Å) [CaNAs₅ octahedron, angles 83 to 97°]", "In": "2 N at 2.21 Å (180° apart) and 4 As at 3.10 Å", "As": "7 Ca (1 at 3.00, 2 at 3.04 and 4 at 3.22 Å) and 2 In at 3.10 Å", "N": "2 In at 2.21 Å and 4 Ca (2 at 2.30 and 2 at 2.51 Å)"}, "shortest_distances_of_other_pairs_Å": {"Ca–In": 3.19, "Ca–Ca": 3.4}, "lowest_mixture_of_other_formulas": [{"formula": "Ca3InAs3", "space_group": "Pnma", "share_of_atoms": 0.529, "formation_energy_eV_per_atom": -1.191, "structure_is_by_analogy": true}, {"formula": "Ca3AsN", "space_group": "Pnma", "share_of_atoms": 0.252, "formation_energy_eV_per_atom": -1.296, "structure_is_from": "the Materials Project"}, {"formula": "CaIn2N2", "space_group": "R-3m", "share_of_atoms": 0.168, "formation_energy_eV_per_atom": -0.572, "structure_is_from": "our own calculations"}, {"formula": "Ca2AsN3", "space_group": "Cmce", "share_of_atoms": 0.05, "formation_energy_eV_per_atom": -0.808, "structure_is_by_analogy": true}], "energy_above_that_mixture_meV_per_atom": 43}, "structure": {"cell": {"a": 4.421, "b": 4.594, "c": 15.184}, "sites": [["Ca", "2a", 0, 0, 0], ["Ca", "4j", 0.5, 0, 0.335], ["In", "2c", 0.5, 0.5, 0], ["As", "4j", 0.5, 0, 0.1374], ["N", "2d", 0.5, 0, 0.5]], "relaxed_in": "r²SCAN", "before_relaxation": {"source": "a calculated one from the Alexandria database", "space_group": "Immm", "cell": {"a": 4.473, "b": 4.629, "c": 15.267}, "sites": [["Ca", "2a", 0, 0, 0], ["Ca", "4j", 0.5, 0, 0.3353], ["In", "2c", 0.5, 0.5, 0], ["As", "4j", 0.5, 0, 0.1377], ["N", "2d", 0.5, 0, 0.5]]}}, "notes_on_the_results": {"notes": ["The states at the Fermi level are averaged over about 0.1 eV. The mesh of k-points doesn't resolve so few, so they and the Sommerfeld coefficient are only rough.", "Through its 4 As and 2 N, Ca1 shares faces with 4 Ca and 4 In, edges with 2 Ca, and corners with 14 Ca (Ca–N/As–Ca 126 to 180°). Through its 5 As and 1 N, Ca2 shares faces with 2 Ca and 2 In, edges with 8 Ca, and corners with 11 Ca (Ca–N/As–Ca 126 to 180°) and 6 In. Through its 4 As and 2 N, In shares faces with 8 Ca, edges with 2 In, and corners with 12 Ca and 2 In (In–N–In 180°).", "The formation energy is relative to fcc Ca, tetragonal In, black As (not its usual form) and N₂ molecules.", "No moments survive from a start with parallel spins.", "Any gap is under 0.05 eV, as the valence and conduction bands touch or nearly do. They are at most 0.01 eV apart.", "Its bands, in r²SCAN, touch or overlap only slightly, and that functional can close a real gap."]}, "run_times": {"relaxation_and_ground_state": ["The learned potential PET-MAD, first guess at the structure, which DFT may not use (7 atoms): 11 s on 4 vCPUs (AMD EPYC).", "r²SCAN single point, 4 runs (7 atoms): from 7 s (240 k-points, light settings) to 19 s (240 k-points, spin-polarised, light settings) on 4 vCPUs (AMD EPYC), summing to 59 s.", "r²SCAN relaxation (7 atoms, 243 k-points, 4 steps): 10 s on 16 vCPUs (AMD EPYC).", "r²SCAN single point with band energies, 2 runs (7 atoms, 288 k-points): 9 s (bands at 249 k-points) and 13 s (bands at 960 k-points) on 16 vCPUs (AMD EPYC).", "r²SCAN single point with band energies, 2 runs (7 atoms, 288 k-points): 12 s (bands at 17 k-points) and 16 s (bands at 18 k-points) on 4 vCPUs (AMD EPYC).", "Together these used 15 vCPU-minutes."]}}